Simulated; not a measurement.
{"material": "Li on α-Ga₂O₃(0001)", "family": "contacts to zinc oxide and gallium oxide", "design": {"semiconductor": "alpha-Ga2O3", "face": "(0001)", "contact": "Li"}, "name": "Li on α-Ga₂O₃(0001)", "semiconductor": "alpha-Ga2O3", "semiconductor_face": "(0001)", "contact": "Li", "contact_structure": "bcc", "contact_space_group": "Im-3m", "spin": "none, so any magnetic order is left out", "terminating_element": null, "segregated_element": null, "method": "Periodic cells of alternating semiconductor and contact, each with two interfaces and its own orientation of the contact, which takes the strain. The learned potential PET-MAD chose each cell's endings and arrangement. Our DFT code then relaxed all but the semiconductor's middle in r²SCAN (PAW, 480 eV). A barrier joins r²SCAN's Fermi level to the bulk's HSE06 band edges through the electrostatic potential in that middle, with spin–orbit coupling in the valence edge. It and the interface energy are means of the cell's two interfaces. The interface energy is against the bulk semiconductor and the strained contact, whose strain energy is the learned potential's, at the chemical potentials given, which are in the middle of any range that is left free, and against the pure element for any added atoms. That with no reservoir has each cell at the potentials that favour it least, of those that the two crystals allow. A relaxation has settled once its forces are under 0.12 eV/Å and the next step promises under 0.03 eV, or once they are under 0.35 eV/Å and two steps have gained under 0.03 eV.", "check_against_measurements": {"summary": "This method failed its comparison with measurements on such contacts. Against published electron barriers of 28 contacts on ZnO and β-Ga₂O₃, it was 0.57 eV off (root mean square), and 0.28 eV too low on average. The difference between two contacts was 0.75 eV off, which is worse than the 0.25 eV of predicting none, as it makes barriers vary with the metal far more than measured ones do. Compounds and interface energies are unchecked. That comparison came before the search was made to favour stoichiometric faces, and a rerun of most of its cases was still worse than predicting none. The calculated gaps of ZnO and β-Ga₂O₃ are only 2.50 and 4.19 eV, against a measured 3.35 (as quoted in Allen's thesis, University of Canterbury, 2008) and 4.88 (as quoted by Mock et al., Physical Review B 96, 245205, 2017), so hole barriers are probably too low. So these values are this method's, and aren't known to be a real contact's.", "properties": {}}, "notes": ["every interface is clean and at 0 K; the search lets the outer 3 to 4 Å of each crystal mix, which for a reactive metal can take up most or all of the contact, as that may be only 11 Å thick", "the search is short and can miss the lowest arrangement, and the barriers have no image lowering or band bending", "the k-mesh is shifted to leave out the zone's centre, so states at a band's very edge aren't sampled; a negative barrier means that the Fermi level lies in the band, and its size is rough", "VASP supplied the band edges' small steps from the k-mesh to the true extrema, and the spin–orbit shift", "in choosing the cells, any more or less O than a stoichiometric face has was priced at whichever end of the semiconductor's range of chemical potentials favours it least"], "caution": "Some of these results are doubtful; see the notes after them.", "electron_barrier_eV": -0.19, "hole_barrier_eV": 4.81, "hse06_band_gap_eV": 4.62, "interface_energy_J_per_m2": -6.93, "interface_energy_with_no_reservoir_J_per_m2": -3.88, "values_are": "means over the cells", "cells_without_a_result": 0, "barrier_standard_error_eV": 0.26, "barrier_standard_error_is": "from the difference between a cell's two interfaces", "chemical_potentials_against_the_elements_eV": {"Ga": -2.59, "O": -1.72, "Li": 0.0}, "cells": [{"contact_face": "(211)", "contact_strains_percent": [1.4, -4.4], "area_angstrom2": 43.0, "formula": "Ga40Li27O70", "electron_barrier_eV": -0.01, "hole_barrier_eV": 4.63, "interface_energy_J_per_m2": -7.34, "rough_electron_barriers_at_the_semiconductors_upper_and_lower_faces_from_the_field_in_its_middle_eV": [-0.46, 0.45], "k_mesh": [6, 4, 1], "largest_force_eV_per_angstrom": 0.094, "relaxation_settled": true, "thickest_mixed_layer_angstrom": 4.0, "contact_atoms": 27, "contact_atoms_over_3.6_angstrom_from_the_semiconductors": 1, "structure_from_the_learned_potential": {"lattice_angstrom": [[4.984, 0.0, 0.0], [0.0, 8.633, 0.0], [0.611, 3.915, 32.829]], "species": ["Li", "O", "O", "Li", "Li", "Li", "Li", "Li", "Li", "O", "O", "O", "O", "O", "O", "Li", "Li", "Ga", "Ga", "Ga", "Ga", "O", "O", "O", "O", "O", "O", "Ga", "Ga", "Ga", "Ga", "O", "O", "O", "O", "O", "O", "Ga", "Ga", "Ga", "Ga", "O", "O", "O", "O", "O", "O", "Ga", "Ga", "Ga", "Ga", "O", "O", "O", "O", "O", "O", "Ga", "Ga", "Ga", "Ga", "O", "O", "O", "O", "O", "O", "Ga", "Ga", "Ga", "Ga", "O", "O", "O", "O", "O", "O", "Ga", "Ga", "Ga", "Ga", "O", "O", "O", "O", "O", "O", "Ga", "Ga", "Ga", "Ga", "O", "O", "O", "O", "O", "O", "Ga", "Ga", "Ga", "Ga", "O", "O", "O", "O", "O", "O", "Ga", "Ga", "Ga", "Ga", "Li", "Li", "O", "O", "O", "O", "O", "O", "Li", "Li", "Li", "Li", "Li", "Li", "O", "Li", "O", "Li", "Li", "Li", "Li", "Li", "Li", "Li", "Li", "Li"], "cartesian_positions_angstrom": [[3.639, 3.797, -14.782], [-0.745, 5.822, -14.244], [0.015, 2.978, -13.864], [4.294, 1.709, -12.501], [4.082, 7.024, -12.444], [1.722, 5.719, -12.18], [1.364, 2.929, -12.417], [4.199, 4.24, -12.394], [1.583, 8.585, -12.249], [3.298, 5.817, -11.266], [0.831, 1.502, -11.348], [3.219, 8.583, -11.431], [3.372, 2.841, -11.344], [0.847, 7.123, -11.39], [0.75, 4.31, -11.304], [4.907, -0.008, -10.583], [2.486, 4.262, -10.501], [2.501, 1.438, -10.399], [4.958, 5.758, -10.309], [2.485, 7.195, -10.051], [-0.009, 2.874, -10.041], [4.05, 1.405, -9.075], [1.698, 0.094, -9.073], [1.728, 2.802, -9.052], [4.215, 7.134, -9.052], [4.183, 4.406, -9.018], [1.543, 5.751, -9.022], [0.007, 8.635, -8.073], [2.486, 4.32, -8.048], [2.494, 1.441, -7.613], [0.003, 5.754, -7.568], [3.462, 0.013, -6.759], [3.246, 2.989, -6.751], [0.973, 4.324, -6.735], [0.771, 1.316, -6.764], [0.754, 7.316, -6.747], [3.262, 5.635, -6.741], [-0.002, 2.871, -5.91], [2.495, 7.202, -5.909], [4.985, -0.0, -5.276], [2.49, 4.316, -5.261], [1.741, 8.507, -4.504], [4.226, 1.57, -4.505], [1.51, 2.87, -4.501], [4.233, 4.187, -4.501], [1.732, 5.89, -4.5], [4.004, 7.191, -4.503], [2.492, 1.439, -3.657], [0.0, 5.755, -3.657], [0.0, 2.878, -3.064], [2.492, 7.194, -3.064], [0.757, 4.445, -2.24], [3.249, 2.75, -2.24], [0.979, 1.439, -2.24], [3.249, 0.128, -2.24], [0.757, 7.066, -2.24], [3.471, 5.755, -2.24], [2.492, 4.316, -1.417], [0.0, 0.0, -1.417], [2.492, 1.439, -0.823], [0.0, 5.755, -0.823], [4.228, 1.311, 0.0], [1.736, 3.006, 0.0], [4.005, 4.316, 0.0], [1.736, 5.627, 0.0], [4.228, 7.322, 0.0], [1.513, 8.633, 0.0], [0.0, 2.878, 0.823], [2.492, 7.194, 0.823], [2.492, 4.316, 1.417], [4.984, 8.633, 1.417], [3.249, 5.884, 2.24], [0.757, 4.188, 2.24], [3.471, 2.878, 2.24], [0.757, 1.567, 2.24], [3.249, 8.505, 2.24], [0.979, 7.194, 2.24], [0.0, 5.755, 3.064], [2.492, 1.439, 3.064], [0.0, 2.878, 3.657], [2.492, 7.194, 3.657], [1.732, 2.747, 4.517], [4.235, 4.444, 4.516], [1.516, 5.76, 4.515], [4.222, 7.058, 4.507], [1.745, 0.131, 4.509], [4.007, 1.446, 4.513], [2.494, 4.318, 5.278], [4.987, 8.629, 5.251], [-0.001, 5.752, 5.905], [2.498, 1.449, 5.91], [0.764, 7.318, 6.738], [3.462, 8.626, 6.751], [0.763, 1.33, 6.769], [3.272, 3.012, 6.765], [0.97, 4.319, 6.772], [3.256, 5.644, 6.78], [2.48, 7.198, 7.58], [0.012, 2.884, 7.602], [4.981, 8.629, 8.031], [2.501, 4.327, 8.083], [1.72, 8.5, 9.01], [1.59, 2.924, 9.059], [4.21, 1.534, 9.053], [1.749, 5.846, 9.071], [4.106, 7.225, 9.084], [4.186, 4.213, 9.122], [2.498, 1.405, 9.978], [0.044, 5.751, 10.08], [2.529, 7.198, 10.349], [4.98, 2.904, 10.392], [0.042, 8.577, 10.439], [2.578, 4.238, 10.622], [0.972, 1.448, 11.141], [3.294, 0.034, 11.355], [0.819, 4.349, 11.376], [0.908, 7.135, 11.408], [3.437, 5.833, 11.366], [3.448, 2.807, 11.631], [4.432, 1.268, 12.261], [1.753, 5.695, 12.302], [4.245, 7.258, 12.264], [1.577, 2.708, 12.38], [1.663, 0.187, 12.367], [4.247, 4.521, 12.456], [0.536, 1.798, 13.814], [3.856, 2.733, 13.743], [4.243, 4.429, 14.378], [0.672, 3.308, 14.861], [0.036, 5.943, 14.881], [0.383, 9.232, 15.074], [3.224, 4.469, 15.838], [2.655, 7.615, 15.474], [3.54, 1.533, 17.467], [1.21, 5.82, 17.718], [1.214, 8.502, 18.334], [0.846, 2.424, 17.894]]}, "structure_relaxed_in_r2scan": {"lattice_angstrom": [[4.984, 0.0, 0.0], [0.0, 8.633, 0.0], [0.414, 4.027, 32.842]], "species": ["Li", "O", "O", "Li", "Li", "Li", "Li", "Li", "Li", "O", "O", "O", "O", "O", "O", "Li", "Li", "Ga", "Ga", "Ga", "Ga", "O", "O", "O", "O", "O", "O", "Ga", "Ga", "Ga", "Ga", "O", "O", "O", "O", "O", "O", "Ga", "Ga", "Ga", "Ga", "O", "O", "O", "O", "O", "O", "Ga", "Ga", "Ga", "Ga", "O", "O", "O", "O", "O", "O", "Ga", "Ga", "Ga", "Ga", "O", "O", "O", "O", "O", "O", "Ga", "Ga", "Ga", "Ga", "O", "O", "O", "O", "O", "O", "Ga", "Ga", "Ga", "Ga", "O", "O", "O", "O", "O", "O", "Ga", "Ga", "Ga", "Ga", "O", "O", "O", "O", "O", "O", "Ga", "Ga", "Ga", "Ga", "O", "O", "O", "O", "O", "O", "Ga", "Ga", "Ga", "Ga", "Li", "Li", "O", "O", "O", "O", "O", "O", "Li", "Li", "Li", "Li", "Li", "Li", "O", "Li", "O", "Li", "Li", "Li", "Li", "Li", "Li", "Li", "Li", "Li"], "cartesian_positions_angstrom": [[3.64, 2.909, -14.936], [-0.01, 5.976, -13.871], [0.051, 2.892, -13.842], [4.303, 1.719, -12.503], [4.193, 7.082, -12.451], [1.471, 5.8, -12.396], [1.378, 2.943, -12.436], [4.293, 4.31, -12.579], [1.594, 8.605, -12.258], [3.268, 5.873, -11.297], [0.826, 1.525, -11.304], [3.205, 8.606, -11.35], [3.378, 2.853, -11.308], [0.851, 7.179, -11.264], [0.725, 4.315, -11.265], [4.896, 0.036, -10.555], [2.484, 4.328, -10.592], [2.492, 1.465, -10.378], [4.921, 5.772, -10.322], [2.455, 7.208, -10.08], [-0.023, 2.9, -10.07], [4.04, 1.426, -9.025], [1.692, 0.116, -9.004], [1.708, 2.804, -9.01], [4.186, 7.128, -8.998], [4.163, 4.428, -8.998], [1.518, 5.758, -8.981], [-0.008, 8.641, -8.066], [2.464, 4.327, -8.07], [2.478, 1.444, -7.621], [-0.012, 5.764, -7.592], [3.455, 0.025, -6.718], [3.227, 2.995, -6.722], [0.958, 4.335, -6.71], [0.763, 1.315, -6.719], [0.736, 7.319, -6.71], [3.253, 5.631, -6.711], [-0.013, 2.879, -5.919], [2.486, 7.203, -5.918], [4.98, 0.003, -5.283], [2.486, 4.317, -5.283], [1.733, 8.504, -4.475], [4.227, 1.571, -4.476], [1.507, 2.878, -4.474], [4.223, 4.186, -4.475], [1.734, 5.888, -4.474], [4.0, 7.197, -4.474], [2.492, 1.439, -3.657], [0.0, 5.755, -3.657], [0.0, 2.878, -3.064], [2.492, 7.194, -3.064], [0.757, 4.445, -2.24], [3.249, 2.75, -2.24], [0.979, 1.439, -2.24], [3.249, 0.128, -2.24], [0.757, 7.066, -2.24], [3.471, 5.755, -2.24], [2.492, 4.316, -1.417], [0.0, 0.0, -1.417], [2.492, 1.439, -0.823], [0.0, 5.755, -0.823], [4.228, 1.311, 0.0], [1.736, 3.006, 0.0], [4.005, 4.316, 0.0], [1.736, 5.627, 0.0], [4.228, 7.322, 0.0], [1.513, 8.633, 0.0], [0.0, 2.878, 0.823], [2.492, 7.194, 0.823], [2.492, 4.316, 1.417], [4.984, 8.633, 1.417], [3.249, 5.884, 2.24], [0.757, 4.188, 2.24], [3.471, 2.878, 2.24], [0.757, 1.567, 2.24], [3.249, 8.505, 2.24], [0.979, 7.194, 2.24], [0.0, 5.755, 3.064], [2.492, 1.439, 3.064], [0.0, 2.878, 3.657], [2.492, 7.194, 3.657], [1.738, 2.748, 4.487], [4.232, 4.449, 4.487], [1.515, 5.756, 4.486], [4.23, 7.062, 4.482], [1.742, 0.132, 4.481], [4.006, 1.441, 4.484], [2.494, 4.318, 5.283], [4.99, 8.632, 5.268], [0.003, 5.756, 5.916], [2.505, 1.446, 5.917], [0.78, 7.322, 6.717], [3.476, 8.618, 6.716], [0.762, 1.328, 6.722], [3.277, 3.019, 6.727], [0.976, 4.312, 6.73], [3.249, 5.648, 6.741], [2.497, 7.204, 7.608], [0.016, 2.88, 7.599], [4.996, 8.633, 8.042], [2.504, 4.33, 8.076], [1.724, 8.514, 8.984], [1.574, 2.918, 9.006], [4.218, 1.53, 8.984], [1.744, 5.835, 9.042], [4.078, 7.218, 9.036], [4.199, 4.225, 9.054], [2.523, 1.438, 10.05], [0.019, 5.747, 10.11], [2.511, 7.196, 10.354], [4.989, 2.895, 10.345], [0.018, 8.582, 10.468], [2.527, 4.278, 10.599], [0.934, 1.442, 11.142], [3.27, 0.029, 11.321], [0.774, 4.335, 11.368], [0.86, 7.104, 11.321], [3.412, 5.814, 11.352], [3.36, 2.751, 11.368], [4.36, 1.354, 12.303], [1.705, 5.744, 12.369], [4.214, 7.24, 12.35], [1.535, 2.701, 12.406], [1.641, 0.164, 12.426], [4.176, 4.381, 12.545], [0.473, 1.861, 13.792], [3.763, 2.528, 14.346], [4.127, 4.331, 14.454], [0.708, 3.374, 14.842], [-0.092, 5.92, 14.889], [0.402, 9.156, 14.952], [3.26, 4.473, 16.038], [2.66, 7.663, 15.552], [3.95, 1.353, 17.864], [1.292, 5.839, 17.821], [1.093, 8.466, 18.172], [1.213, 2.521, 17.856]]}}, {"contact_face": "(211)", "contact_strains_percent": [1.4, -4.4], "area_angstrom2": 43.0, "formula": "Ga39Li26O68", "electron_barrier_eV": -0.36, "hole_barrier_eV": 4.99, "interface_energy_J_per_m2": -6.78, "rough_electron_barriers_at_the_semiconductors_upper_and_lower_faces_from_the_field_in_its_middle_eV": [-0.88, 0.16], "k_mesh": [6, 4, 1], "largest_force_eV_per_angstrom": 0.072, "relaxation_settled": true, "thickest_mixed_layer_angstrom": 3.6, "contact_atoms": 26, "contact_atoms_over_3.6_angstrom_from_the_semiconductors": 3, "structure_from_the_learned_potential": {"lattice_angstrom": [[4.984, 0.0, 0.0], [0.0, 8.633, 0.0], [-1.605, 1.362, 32.844]], "species": ["O", "Li", "Li", "Li", "Li", "Li", "Li", "O", "O", "O", "O", "O", "O", "Li", "Li", "Ga", "Ga", "Ga", "Ga", "O", "O", "O", "O", "O", "O", "Ga", "Ga", "Ga", "Ga", "O", "O", "O", "O", "O", "O", "Ga", "Ga", "Ga", "Ga", "O", "O", "O", "O", "O", "O", "Ga", "Ga", "Ga", "Ga", "O", "O", "O", "O", "O", "O", "Ga", "Ga", "Ga", "Ga", "O", "O", "O", "O", "O", "O", "Ga", "Ga", "Ga", "Ga", "O", "O", "O", "O", "O", "O", "Ga", "Ga", "Ga", "Ga", "O", "O", "O", "O", "O", "O", "Ga", "Ga", "Ga", "Ga", "O", "O", "O", "O", "O", "O", "Ga", "Ga", "Ga", "Ga", "O", "O", "O", "O", "O", "O", "Ga", "Ga", "Li", "Ga", "Li", "Li", "O", "O", "O", "O", "Li", "Li", "Li", "Li", "Li", "Li", "O", "O", "O", "Li", "Li", "Li", "Li", "Li", "Li", "Li", "Li", "Li"], "cartesian_positions_angstrom": [[3.362, 8.613, -13.778], [1.904, 8.542, -12.436], [4.09, 7.4, -12.39], [4.148, 1.193, -12.391], [1.669, 2.894, -12.299], [1.746, 5.738, -12.312], [4.147, 4.238, -12.331], [3.384, 5.816, -11.446], [0.924, 7.138, -11.402], [3.402, 2.766, -11.41], [0.786, 4.282, -11.413], [0.867, 1.492, -11.381], [3.286, 8.557, -11.119], [0.097, 8.608, -10.52], [2.525, 4.31, -10.533], [0.013, 5.759, -10.4], [2.496, 1.43, -10.314], [0.001, 2.848, -10.096], [2.508, 7.19, -10.021], [4.182, 4.395, -9.118], [1.59, 5.719, -9.1], [1.726, 2.805, -9.082], [4.252, 7.068, -9.023], [1.666, 0.094, -9.011], [4.055, 1.445, -9.006], [2.501, 4.308, -8.076], [4.973, 0.003, -8.045], [4.98, 5.762, -7.608], [2.488, 1.432, -7.574], [0.962, 4.326, -6.781], [3.257, 5.622, -6.762], [3.46, 0.0, -6.743], [3.238, 2.998, -6.752], [0.756, 7.303, -6.742], [0.769, 1.319, -6.732], [-0.001, 2.885, -5.912], [2.489, 7.184, -5.907], [4.986, -0.001, -5.26], [2.494, 4.315, -5.276], [1.742, 8.502, -4.498], [4.222, 1.573, -4.503], [1.512, 2.876, -4.506], [4.235, 4.19, -4.509], [1.732, 5.883, -4.506], [4.002, 7.186, -4.504], [2.492, 1.439, -3.657], [0.0, 5.755, -3.657], [0.0, 2.878, -3.064], [2.492, 7.194, -3.064], [0.757, 4.445, -2.24], [3.249, 2.75, -2.24], [0.979, 1.439, -2.24], [3.249, 0.128, -2.24], [0.757, 7.066, -2.24], [3.471, 5.755, -2.24], [2.492, 4.316, -1.417], [0.0, 0.0, -1.417], [2.492, 1.439, -0.823], [0.0, 5.755, -0.823], [4.228, 1.311, 0.0], [1.736, 3.006, 0.0], [4.005, 4.316, 0.0], [1.736, 5.627, 0.0], [4.228, 7.322, 0.0], [1.513, 8.633, 0.0], [0.0, 2.878, 0.823], [2.492, 7.194, 0.823], [2.492, 4.316, 1.417], [4.984, 8.633, 1.417], [3.249, 5.884, 2.24], [0.757, 4.188, 2.24], [3.471, 2.878, 2.24], [0.757, 1.567, 2.24], [3.249, 8.505, 2.24], [0.979, 7.194, 2.24], [0.0, 5.755, 3.064], [2.492, 1.439, 3.064], [0.0, 2.878, 3.657], [2.492, 7.194, 3.657], [1.728, 2.753, 4.522], [4.238, 4.441, 4.538], [1.516, 5.756, 4.519], [4.222, 7.05, 4.522], [1.738, 0.127, 4.51], [4.007, 1.447, 4.506], [2.494, 4.323, 5.292], [4.978, 8.627, 5.252], [-0.002, 5.76, 5.916], [2.498, 1.429, 5.885], [3.494, 0.003, 6.73], [3.23, 2.985, 6.767], [0.836, 7.28, 6.765], [0.774, 1.329, 6.755], [0.96, 4.316, 6.811], [3.244, 5.62, 6.83], [4.956, 2.861, 7.539], [2.559, 7.234, 7.657], [0.076, 8.625, 8.024], [2.456, 4.254, 8.119], [4.12, 7.214, 8.923], [4.229, 4.115, 9.009], [4.216, 1.445, 9.042], [1.67, 8.407, 9.081], [1.596, 2.834, 9.152], [1.844, 5.623, 9.375], [5.0, 5.737, 9.605], [2.544, 1.2, 10.083], [2.851, 7.143, 10.354], [0.039, 2.666, 10.306], [2.904, 4.456, 10.653], [0.069, 8.606, 10.556], [4.331, 5.764, 11.334], [1.055, 1.465, 11.334], [3.384, 0.012, 11.376], [3.619, 2.905, 11.458], [1.002, 5.804, 12.289], [2.025, 2.676, 12.479], [1.9, 0.196, 12.531], [4.237, 7.338, 12.549], [3.997, 1.386, 12.559], [3.738, 4.405, 12.709], [0.961, 7.401, 13.356], [1.881, 4.443, 13.228], [2.57, 1.462, 14.011], [1.875, 3.177, 14.582], [1.478, -0.009, 14.638], [1.618, 5.935, 14.308], [3.66, 1.368, 15.393], [4.1, 7.175, 16.763], [4.065, 4.197, 16.876], [1.548, 0.074, 17.91], [1.57, 5.666, 17.402], [1.49, 2.583, 17.891]]}, "structure_relaxed_in_r2scan": {"lattice_angstrom": [[4.984, 0.0, 0.0], [0.0, 8.633, 0.0], [-1.635, 1.233, 32.782]], "species": ["O", "Li", "Li", "Li", "Li", "Li", "Li", "O", "O", "O", "O", "O", "O", "Li", "Li", "Ga", "Ga", "Ga", "Ga", "O", "O", "O", "O", "O", "O", "Ga", "Ga", "Ga", "Ga", "O", "O", "O", "O", "O", "O", "Ga", "Ga", "Ga", "Ga", "O", "O", "O", "O", "O", "O", "Ga", "Ga", "Ga", "Ga", "O", "O", "O", "O", "O", "O", "Ga", "Ga", "Ga", "Ga", "O", "O", "O", "O", "O", "O", "Ga", "Ga", "Ga", "Ga", "O", "O", "O", "O", "O", "O", "Ga", "Ga", "Ga", "Ga", "O", "O", "O", "O", "O", "O", "Ga", "Ga", "Ga", "Ga", "O", "O", "O", "O", "O", "O", "Ga", "Ga", "Ga", "Ga", "O", "O", "O", "O", "O", "O", "Ga", "Ga", "Li", "Ga", "Li", "Li", "O", "O", "O", "O", "Li", "Li", "Li", "Li", "Li", "Li", "O", "O", "O", "Li", "Li", "Li", "Li", "Li", "Li", "Li", "Li", "Li"], "cartesian_positions_angstrom": [[3.366, 8.654, -13.741], [1.914, 8.542, -12.491], [4.079, 7.395, -12.427], [4.15, 1.228, -12.426], [1.654, 2.916, -12.373], [1.734, 5.692, -12.403], [4.165, 4.22, -12.396], [3.361, 5.828, -11.368], [0.939, 7.12, -11.371], [3.409, 2.782, -11.341], [0.77, 4.264, -11.327], [0.871, 1.51, -11.344], [3.291, 8.559, -11.109], [0.106, 8.608, -10.537], [2.525, 4.305, -10.537], [0.014, 5.757, -10.393], [2.499, 1.43, -10.322], [0.004, 2.855, -10.1], [2.509, 7.17, -10.056], [4.187, 4.403, -9.048], [1.579, 5.723, -9.043], [1.729, 2.791, -9.026], [4.249, 7.072, -8.993], [1.671, 0.092, -8.989], [4.052, 1.444, -8.97], [2.5, 4.306, -8.068], [4.972, -0.002, -8.053], [4.982, 5.754, -7.623], [2.486, 1.432, -7.595], [0.966, 4.328, -6.74], [3.263, 5.617, -6.726], [3.46, 0.005, -6.718], [3.233, 2.993, -6.717], [0.746, 7.3, -6.713], [0.773, 1.309, -6.705], [-0.002, 2.88, -5.919], [2.489, 7.185, -5.917], [4.986, -0.003, -5.275], [2.492, 4.314, -5.284], [1.738, 8.5, -4.475], [4.227, 1.568, -4.478], [1.509, 2.879, -4.48], [4.23, 4.185, -4.482], [1.737, 5.882, -4.481], [4.001, 7.192, -4.479], [2.492, 1.439, -3.657], [0.0, 5.755, -3.657], [0.0, 2.878, -3.064], [2.492, 7.194, -3.064], [0.757, 4.445, -2.24], [3.249, 2.75, -2.24], [0.979, 1.439, -2.24], [3.249, 0.128, -2.24], [0.757, 7.066, -2.24], [3.471, 5.755, -2.24], [2.492, 4.316, -1.417], [0.0, 0.0, -1.417], [2.492, 1.439, -0.823], [0.0, 5.755, -0.823], [4.228, 1.311, 0.0], [1.736, 3.006, 0.0], [4.005, 4.316, 0.0], [1.736, 5.627, 0.0], [4.228, 7.322, 0.0], [1.513, 8.633, 0.0], [0.0, 2.878, 0.823], [2.492, 7.194, 0.823], [2.492, 4.316, 1.417], [4.984, 8.633, 1.417], [3.249, 5.884, 2.24], [0.757, 4.188, 2.24], [3.471, 2.878, 2.24], [0.757, 1.567, 2.24], [3.249, 8.505, 2.24], [0.979, 7.194, 2.24], [0.0, 5.755, 3.064], [2.492, 1.439, 3.064], [0.0, 2.878, 3.657], [2.492, 7.194, 3.657], [1.733, 2.751, 4.498], [4.234, 4.445, 4.512], [1.513, 5.754, 4.496], [4.228, 7.055, 4.5], [1.736, 0.129, 4.488], [4.006, 1.44, 4.486], [2.492, 4.324, 5.298], [4.982, 8.627, 5.271], [-0.005, 5.767, 5.924], [2.504, 1.422, 5.898], [3.49, -0.006, 6.724], [3.239, 2.988, 6.741], [0.834, 7.291, 6.754], [0.77, 1.323, 6.732], [0.966, 4.312, 6.776], [3.239, 5.627, 6.804], [4.965, 2.86, 7.544], [2.55, 7.231, 7.695], [0.076, 8.63, 8.043], [2.46, 4.258, 8.115], [4.122, 7.214, 8.919], [4.224, 4.124, 8.98], [4.216, 1.46, 9.011], [1.679, 8.437, 9.079], [1.568, 2.852, 9.104], [1.836, 5.662, 9.315], [4.991, 5.729, 9.604], [2.57, 1.229, 10.118], [2.865, 7.156, 10.375], [0.038, 2.666, 10.291], [2.853, 4.482, 10.722], [0.118, 8.574, 10.643], [4.309, 5.748, 11.317], [1.053, 1.482, 11.31], [3.398, 0.018, 11.372], [3.57, 2.86, 11.381], [0.974, 5.811, 12.296], [1.995, 2.676, 12.501], [1.911, 0.223, 12.545], [4.21, 7.328, 12.581], [3.974, 1.391, 12.596], [3.736, 4.385, 12.739], [0.978, 7.417, 13.246], [1.881, 4.458, 13.127], [2.531, 1.489, 13.953], [1.879, 3.248, 14.6], [1.45, -0.023, 14.628], [1.623, 5.959, 14.322], [3.558, 1.402, 15.398], [4.096, 7.136, 16.758], [4.111, 4.261, 17.049], [1.573, 0.011, 17.819], [1.598, 5.642, 17.442], [1.526, 2.559, 17.871]]}}, {"contact_face": "(110)", "contact_strains_percent": [6.4, 1.4], "area_angstrom2": 64.5, "formula": "Ga47Li42O84", "electron_barrier_eV": -0.19, "hole_barrier_eV": 4.81, "interface_energy_J_per_m2": -6.66, "rough_electron_barriers_at_the_semiconductors_upper_and_lower_faces_from_the_field_in_its_middle_eV": [0.16, -0.54], "depth_of_the_deepest_atom_whose_bonding_differs_from_the_bulks_angstrom": 3.6, "k_mesh": [6, 2, 1], "largest_force_eV_per_angstrom": 0.068, "relaxation_settled": true, "thickest_mixed_layer_angstrom": 4.9, "contact_atoms": 42, "contact_atoms_over_3.6_angstrom_from_the_semiconductors": 7, "structure_from_the_learned_potential": {"lattice_angstrom": [[4.984, 0.0, 0.0], [-2.492, 12.95, 0.0], [0.153, -5.206, 28.527]], "species": ["O", "O", "Li", "Li", "Li", "Li", "Li", "Li", "Li", "Li", "Li", "Li", "Li", "O", "O", "O", "O", "O", "O", "O", "O", "O", "Li", "Li", "Li", "Ga", "Ga", "Ga", "Ga", "Ga", "Ga", "O", "O", "O", "O", "O", "O", "O", "O", "O", "Ga", "Ga", "Ga", "Ga", "Ga", "Ga", "O", "O", "O", "O", "O", "O", "O", "O", "O", "Ga", "Ga", "Ga", "Ga", "Ga", "Ga", "O", "O", "O", "O", "O", "O", "O", "O", "O", "Ga", "Ga", "Ga", "Ga", "Ga", "Ga", "O", "O", "O", "O", "O", "O", "O", "O", "O", "Ga", "Ga", "Ga", "Ga", "Ga", "Ga", "O", "O", "O", "O", "O", "O", "O", "O", "O", "Ga", "Ga", "Ga", "Ga", "Ga", "Ga", "O", "O", "O", "O", "O", "O", "O", "O", "O", "Ga", "Ga", "Ga", "Ga", "Ga", "Ga", "O", "O", "O", "O", "O", "O", "O", "O", "O", "Ga", "Ga", "Ga", "Li", "Ga", "Ga", "Li", "Li", "Li", "O", "O", "O", "O", "O", "O", "O", "O", "Li", "Li", "Li", "Li", "Li", "Li", "Li", "Li", "Li", "O", "Li", "O", "Li", "Li", "Li", "Li", "Li", "Li", "Li", "Li", "Li", "Li", "Li", "Li", "Li", "Li"], "cartesian_positions_angstrom": [[2.608, 9.657, -11.671], [0.085, 11.416, -11.684], [-0.753, 9.965, -12.389], [1.165, 10.077, -10.358], [0.741, 12.386, -10.291], [0.477, 1.537, -10.216], [3.366, 3.389, -10.379], [2.549, 1.465, -10.215], [0.766, 4.455, -10.157], [3.206, 8.765, -10.116], [3.32, 5.944, -10.083], [0.874, 7.222, -10.001], [-1.489, 11.175, -10.376], [1.734, 2.939, -9.371], [-0.913, 10.032, -9.013], [1.646, 0.18, -9.203], [1.633, 8.711, -9.061], [1.783, 11.456, -9.107], [1.609, 5.755, -9.109], [-0.756, 7.209, -9.098], [-0.851, 4.479, -9.134], [4.019, 1.388, -9.155], [-0.002, 11.506, -8.311], [-0.001, 2.916, -8.35], [2.507, 7.244, -8.249], [-0.002, 8.679, -8.089], [5.0, -0.017, -8.186], [2.47, 4.322, -8.148], [2.494, 10.08, -7.825], [-0.013, 5.796, -7.808], [2.51, 1.404, -7.755], [0.782, 10.006, -6.779], [0.754, 1.405, -6.905], [0.917, 4.279, -6.879], [-1.682, 11.66, -6.812], [-1.563, 8.61, -6.774], [0.79, 7.289, -6.792], [0.945, 12.92, -6.837], [3.281, 2.972, -6.882], [3.242, 5.668, -6.809], [2.483, 7.2, -5.816], [0.004, 11.504, -5.826], [0.002, 2.878, -5.851], [2.498, 4.329, -5.362], [-0.011, 8.633, -5.342], [4.989, -0.02, -5.371], [-0.76, 4.186, -4.535], [1.727, 5.862, -4.521], [-0.974, 7.192, -4.505], [1.714, 8.505, -4.498], [-0.761, 10.199, -4.508], [1.523, 11.523, -4.51], [-0.762, 12.844, -4.532], [4.234, 1.55, -4.548], [1.534, 2.883, -4.546], [0.0, 5.755, -3.657], [2.492, 10.072, -3.657], [2.492, 1.439, -3.657], [2.492, 7.194, -3.064], [0.0, 11.511, -3.064], [0.0, 2.878, -3.064], [3.249, 8.761, -2.24], [0.757, 7.066, -2.24], [3.471, 5.755, -2.24], [3.249, 0.128, -2.24], [-1.736, 11.382, -2.24], [0.979, 10.072, -2.24], [0.757, 4.445, -2.24], [3.249, 2.75, -2.24], [0.979, 1.439, -2.24], [0.0, 8.633, -1.417], [0.0, 0.0, -1.417], [2.492, 4.316, -1.417], [0.0, 5.755, -0.823], [2.492, 10.072, -0.823], [2.492, 1.439, -0.823], [1.736, 5.627, 0.0], [-0.757, 7.322, 0.0], [1.513, 8.633, 0.0], [-0.757, 9.944, 0.0], [1.736, 11.639, 0.0], [-0.979, 12.95, 0.0], [4.228, 1.311, 0.0], [1.736, 3.006, 0.0], [4.005, 4.316, 0.0], [2.492, 7.194, 0.823], [0.0, 11.511, 0.823], [0.0, 2.878, 0.823], [0.0, 8.633, 1.417], [2.492, 12.95, 1.417], [2.492, 4.316, 1.417], [0.757, 10.2, 2.24], [3.249, 8.505, 2.24], [0.979, 7.194, 2.24], [0.757, 1.567, 2.24], [0.757, 12.821, 2.24], [-1.513, 11.511, 2.24], [3.249, 5.884, 2.24], [0.757, 4.188, 2.24], [3.471, 2.878, 2.24], [2.492, 10.072, 3.064], [2.492, 1.439, 3.064], [0.0, 5.755, 3.064], [2.492, 7.194, 3.657], [0.0, 11.511, 3.657], [0.0, 2.878, 3.657], [-0.771, 7.095, 4.566], [1.709, 8.748, 4.54], [-0.959, 10.055, 4.551], [1.728, 11.398, 4.511], [1.732, 0.136, 4.513], [4.023, 1.444, 4.516], [1.741, 2.77, 4.513], [-0.76, 4.438, 4.512], [1.527, 5.741, 4.501], [0.005, 8.628, 5.491], [2.494, 12.95, 5.313], [2.505, 4.333, 5.339], [2.482, 10.041, 5.828], [2.477, 1.478, 5.81], [0.029, 5.759, 5.821], [-1.746, 11.61, 6.751], [3.448, 0.066, 6.765], [0.759, 9.989, 6.848], [0.761, 7.231, 6.84], [0.916, 4.285, 6.799], [3.29, 5.614, 6.802], [3.247, 2.926, 6.832], [0.822, 1.32, 6.86], [3.296, 8.753, 6.985], [0.019, 11.582, 7.528], [2.514, 7.148, 7.752], [-0.028, 2.842, 7.826], [-0.065, 8.45, 8.097], [2.433, 4.267, 8.098], [2.495, 12.89, 8.115], [2.045, 9.802, 8.288], [-0.13, 5.735, 8.236], [2.452, 1.391, 8.283], [1.561, 11.503, 9.058], [1.628, 5.714, 9.074], [-0.845, 12.602, 9.064], [4.076, 4.184, 9.115], [-1.09, 7.201, 9.154], [4.208, 1.385, 9.129], [1.557, 2.872, 9.146], [1.357, 8.712, 9.644], [0.66, 7.069, 9.797], [0.517, 10.3, 9.976], [3.203, 5.77, 10.069], [0.716, 4.329, 10.089], [0.737, 12.901, 10.08], [3.295, 2.792, 10.124], [0.776, 1.512, 10.196], [3.115, 8.569, 10.19], [-1.805, 11.33, 10.24], [-0.888, 10.01, 11.208], [0.476, 8.702, 11.413], [1.292, 8.957, 13.039], [-2.023, 9.53, 12.618], [0.312, 10.544, 12.672], [-1.686, 12.804, 13.017], [3.329, 1.572, 13.166], [0.919, 3.255, 13.19], [3.63, 5.026, 13.11], [1.49, 7.182, 13.23], [-1.466, 10.87, 15.611], [0.785, 12.49, 15.22], [0.592, 1.089, 15.453], [2.615, 3.074, 15.759], [1.741, 5.661, 15.941], [4.403, 7.38, 15.777], [1.279, 9.34, 14.813]]}, "structure_relaxed_in_r2scan": {"lattice_angstrom": [[4.984, 0.0, 0.0], [-2.492, 12.95, 0.0], [0.183, -5.326, 28.49]], "species": ["O", "O", "Li", "Li", "Li", "Li", "Li", "Li", "Li", "Li", "Li", "Li", "Li", "O", "O", "O", "O", "O", "O", "O", "O", "O", "Li", "Li", "Li", "Ga", "Ga", "Ga", "Ga", "Ga", "Ga", "O", "O", "O", "O", "O", "O", "O", "O", "O", "Ga", "Ga", "Ga", "Ga", "Ga", "Ga", "O", "O", "O", "O", "O", "O", "O", "O", "O", "Ga", "Ga", "Ga", "Ga", "Ga", "Ga", "O", "O", "O", "O", "O", "O", "O", "O", "O", "Ga", "Ga", "Ga", "Ga", "Ga", "Ga", "O", "O", "O", "O", "O", "O", "O", "O", "O", "Ga", "Ga", "Ga", "Ga", "Ga", "Ga", "O", "O", "O", "O", "O", "O", "O", "O", "O", "Ga", "Ga", "Ga", "Ga", "Ga", "Ga", "O", "O", "O", "O", "O", "O", "O", "O", "O", "Ga", "Ga", "Ga", "Ga", "Ga", "Ga", "O", "O", "O", "O", "O", "O", "O", "O", "O", "Ga", "Ga", "Ga", "Li", "Ga", "Ga", "Li", "Li", "Li", "O", "O", "O", "O", "O", "O", "O", "O", "Li", "Li", "Li", "Li", "Li", "Li", "Li", "Li", "Li", "O", "Li", "O", "Li", "Li", "Li", "Li", "Li", "Li", "Li", "Li", "Li", "Li", "Li", "Li", "Li", "Li"], "cartesian_positions_angstrom": [[2.611, 9.668, -11.642], [0.085, 11.306, -11.626], [-0.773, 9.931, -12.475], [1.151, 10.067, -10.424], [0.738, 12.369, -10.326], [0.438, 1.494, -10.286], [3.303, 3.554, -10.516], [2.602, 1.519, -10.219], [0.767, 4.453, -10.155], [3.19, 8.73, -10.142], [3.343, 5.964, -10.1], [0.869, 7.176, -10.041], [-1.486, 11.044, -10.496], [1.766, 2.91, -9.232], [-0.938, 10.013, -8.987], [1.668, 0.196, -9.152], [1.628, 8.696, -9.036], [1.763, 11.446, -9.07], [1.602, 5.743, -9.039], [-0.75, 7.187, -9.043], [-0.845, 4.477, -9.099], [4.044, 1.376, -9.084], [-0.03, 11.513, -8.348], [-0.005, 2.899, -8.37], [2.504, 7.232, -8.239], [-0.007, 8.67, -8.094], [5.006, -0.022, -8.194], [2.489, 4.317, -8.126], [2.478, 10.076, -7.842], [-0.001, 5.787, -7.804], [2.505, 1.422, -7.779], [0.774, 9.993, -6.749], [0.764, 1.384, -6.83], [0.93, 4.287, -6.811], [-1.684, 11.651, -6.791], [-1.564, 8.609, -6.74], [0.789, 7.293, -6.745], [0.943, 12.93, -6.789], [3.284, 2.979, -6.817], [3.252, 5.667, -6.762], [2.487, 7.198, -5.806], [0.005, 11.514, -5.831], [0.005, 2.875, -5.842], [2.497, 4.323, -5.366], [-0.007, 8.634, -5.355], [4.988, -0.007, -5.393], [-0.765, 4.185, -4.498], [1.738, 5.862, -4.485], [-0.974, 7.202, -4.472], [1.714, 8.503, -4.469], [-0.754, 10.196, -4.484], [1.525, 11.527, -4.488], [-0.771, 12.834, -4.496], [4.236, 1.556, -4.508], [1.529, 2.89, -4.501], [0.0, 5.755, -3.657], [2.492, 10.072, -3.657], [2.492, 1.439, -3.657], [2.492, 7.194, -3.064], [0.0, 11.511, -3.064], [0.0, 2.878, -3.064], [3.249, 8.761, -2.24], [0.757, 7.066, -2.24], [3.471, 5.755, -2.24], [3.249, 0.128, -2.24], [-1.736, 11.382, -2.24], [0.979, 10.072, -2.24], [0.757, 4.445, -2.24], [3.249, 2.75, -2.24], [0.979, 1.439, -2.24], [0.0, 8.633, -1.417], [0.0, 0.0, -1.417], [2.492, 4.316, -1.417], [0.0, 5.755, -0.823], [2.492, 10.072, -0.823], [2.492, 1.439, -0.823], [1.736, 5.627, 0.0], [-0.757, 7.322, 0.0], [1.513, 8.633, 0.0], [-0.757, 9.944, 0.0], [1.736, 11.639, 0.0], [-0.979, 12.95, 0.0], [4.228, 1.311, 0.0], [1.736, 3.006, 0.0], [4.005, 4.316, 0.0], [2.492, 7.194, 0.823], [0.0, 11.511, 0.823], [0.0, 2.878, 0.823], [0.0, 8.633, 1.417], [2.492, 12.95, 1.417], [2.492, 4.316, 1.417], [0.757, 10.2, 2.24], [3.249, 8.505, 2.24], [0.979, 7.194, 2.24], [0.757, 1.567, 2.24], [0.757, 12.821, 2.24], [-1.513, 11.511, 2.24], [3.249, 5.884, 2.24], [0.757, 4.188, 2.24], [3.471, 2.878, 2.24], [2.492, 10.072, 3.064], [2.492, 1.439, 3.064], [0.0, 5.755, 3.064], [2.492, 7.194, 3.657], [0.0, 11.511, 3.657], [0.0, 2.878, 3.657], [-0.768, 7.082, 4.506], [1.694, 8.757, 4.487], [-0.964, 10.052, 4.495], [1.741, 11.41, 4.468], [1.729, 0.133, 4.484], [4.023, 1.43, 4.48], [1.746, 2.765, 4.48], [-0.774, 4.434, 4.475], [1.514, 5.73, 4.454], [-0.018, 8.606, 5.523], [2.5, 12.95, 5.341], [2.494, 4.346, 5.357], [2.487, 10.031, 5.786], [2.482, 1.473, 5.806], [0.001, 5.75, 5.827], [-1.743, 11.58, 6.737], [3.455, 0.043, 6.734], [0.784, 10.005, 6.77], [0.757, 7.22, 6.762], [0.922, 4.277, 6.75], [3.27, 5.619, 6.771], [3.25, 2.92, 6.786], [0.816, 1.294, 6.81], [3.355, 8.73, 6.879], [0.043, 11.554, 7.547], [2.443, 7.26, 7.921], [-0.03, 2.837, 7.818], [-0.03, 8.377, 8.063], [2.439, 4.304, 8.08], [2.5, 12.857, 8.139], [2.151, 9.89, 8.173], [-0.121, 5.771, 8.259], [2.446, 1.37, 8.3], [1.553, 11.438, 9.058], [1.645, 5.721, 9.067], [-0.817, 12.565, 9.001], [4.087, 4.16, 9.049], [-1.017, 7.176, 9.16], [4.216, 1.369, 9.088], [1.546, 2.875, 9.075], [1.575, 8.526, 9.205], [0.693, 7.092, 9.956], [0.736, 9.926, 10.115], [3.241, 5.747, 10.116], [0.702, 4.332, 10.09], [0.742, 12.832, 10.106], [3.272, 2.812, 10.126], [0.713, 1.629, 10.264], [3.17, 8.512, 10.211], [-1.663, 11.355, 10.268], [-0.878, 9.897, 11.179], [-0.142, 8.468, 12.236], [1.333, 9.148, 12.999], [-2.146, 10.004, 12.572], [0.335, 10.691, 12.563], [-1.547, 13.052, 13.028], [3.49, 1.722, 12.991], [1.081, 3.444, 13.052], [3.717, 5.066, 13.047], [1.922, 7.457, 13.306], [-1.53, 10.815, 15.646], [0.65, 12.526, 15.264], [0.443, 1.066, 15.542], [2.574, 2.964, 15.721], [1.789, 5.567, 15.88], [4.537, 7.215, 15.749], [1.163, 9.483, 14.8]]}}], "notes_on_the_results": {"notes": ["in cells 1, 2 and 3 one or more of the contact's atoms have at least four O neighbours, as in their oxide, which the mixed layer's thickness can miss; the barrier is that of this reacted interface", "in cells 1, 2 and 3 the two interfaces together hold much more O than the semiconductor's formula gives, as the search could add and remove atoms; a real contact with less O to draw on could have another barrier", "at electron barriers under 0.27 eV the Fermi level is inside r²SCAN's own conduction band, whose electrons may hold the barrier up", "in all of its cells the two crystals have mixed, so the interface isn't abrupt: the barrier there is that of the mixed layer found, and not of the contact's own crystal and face, and the interface energy includes the heat of that reaction, as far as this thin cell and short search let it go", "the search could add or remove atoms at the chemical potentials given, as if from a reservoir, and the interface energy includes what that gained; had the two crystals been their only source, with pure elements left over, the same cells would give −3.88 J/m², or less if those elements reacted in turn", "in cells 1, 2 and 3 the thin contact has sheared, changed its structure or lost its order, as most atoms in its middle have left its crystal's sites, and the interface energy includes what that gained"]}, "run_times": ["structure search with the learned potential PET-MAD, 4 runs (133 to 203 atoms): 675 to 1,284 s each on 16 vCPUs (AMD EPYC).", "r²SCAN relaxation in our DFT code, 3 runs (133 to 173 atoms): 150 to 598 s each on 16 vCPUs (AMD EPYC, Intel Xeon).", "r²SCAN single point in our DFT code (137 atoms): 364 s on 16 vCPUs (AMD EPYC).", "r²SCAN single point in our DFT code, 2 runs (133 to 173 atoms): 102 to 109 s each on 16 vCPUs (AMD EPYC)."]}